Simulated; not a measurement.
{"property": "energy of a planar fault", "host": "Ge", "host_structure": "diamond-cubic", "fault": "intrinsic stacking fault on (1 1 1)", "condition": "10×10²⁰ free holes per cm³", "series": ["The intrinsic stacking fault on (1 1 1) in diamond-cubic Ge, by free carriers"], "definition": "The energy is the excess over the perfect crystal, for each unit of the fault's area. The carriers have a uniform background of opposite charge in place of dopants, in the neutral crystal's lattice. The smearing weakens their binding, and a deep level can draw only on the carriers of this short cell.", "method": "r²SCAN, with plane waves and PAW, in a periodic cell of 28 atoms with no vacuum, and one fault in its 46 Å. The stacking defines the structure, so none was searched for. The atoms and the cell relaxed along the normal, keeping the threefold symmetry. The plane waves faded out smoothly about a cutoff of 360 eV, with Gaussian smearing of 0.1 eV, and energies are taken to zero width. It was relaxed on 13×13×1 k-points, and its energy is on 25×25×2. The DFT code's search for lower electronic states ran on each final structure, and included magnetic ones. HSE06, PBEsol and LDA repeated it as single points on r²SCAN's structures, at 300, 300 and 300 eV. The structures were scaled by 1.000 for PBEsol and 0.991 for LDA, which brings the pure host to that functional's own volume. HSE06 took the coarser mesh, and its energies add r²SCAN's change from that to the finer one. There is no spin–orbit coupling, and no vibration or temperature. Neighbours are listed out to 3.00 Å, or to 1.22 times the nearest one's distance if that is more.", "known_errors": "Against measured intrinsic, I2 and single Shockley faults in 20 semiconductors, the median error was 10% (6 mJ/m²) in r²SCAN, 11% in HSE06, 18% in PBEsol and 29% in LDA. r²SCAN missed by a factor of 1.7 to 4.6 in ZnO, where it was low, and in GaN, InN, BeO, ZnS and ZnSe, where it was high. Other stackings' energies weren't checked. Cells half as long again moved 14 faults' energies by 1.2 mJ/m² (0.5%) on average, and at most by 9 (2.5%). The effect of strain or of carriers hasn't been checked against measurements.", "fault_energy_mJ_per_m2": {"r2SCAN": 72.4, "HSE06": 61.7, "PBEsol": 65.6, "LDA": 67.6}, "agreement": "The methods agree on the sign. They span 10.7, or 16% of their mean size.", "at_the_fault_r2SCAN": {"energy_for_each_cell_of_the_plane_meV": 63.0, "area_of_that_cell_ang2": 13.95, "on_the_coarser_mesh_mJ_per_m2": 75.8, "expansion_along_the_normal_ang": 0.042, "layers_by_cubic_or_hexagonal_stacking": "cccccchhcccccc", "nearest_inequivalent_atoms": [{"element": "Ge", "height_ang": -3.71, "stacking": "cubic", "neighbours_ang": "1 Ge at 2.454, 3 Ge at 2.461", "bader_charge_e": 0.02}, {"element": "Ge", "height_ang": -2.89, "stacking": "hexagonal", "neighbours_ang": "3 Ge at 2.461, 1 Ge at 2.471", "bader_charge_e": 0.02}, {"element": "Ge", "height_ang": -0.42, "stacking": "hexagonal", "neighbours_ang": "3 Ge at 2.462, 1 Ge at 2.471", "bader_charge_e": 0.02}]}, "perfect_crystal_r2SCAN": {"space_group": "Fd-3m (227)", "unstrained_cell_to_which_the_indices_refer": {"a_ang": 5.677, "b_ang": 5.677, "c_ang": 5.677, "alpha": 90.0, "beta": 90.0, "gamma": 90.0}, "bulk_modulus_at_fixed_shape_and_sites_GPa": 72, "unstrained_gap_eV": 0.36, "atoms": [{"element": "Ge", "neighbours_ang": "4 Ge at 2.458", "bader_charge_e": 0.02}]}, "structure_r2SCAN": {"space_group": "P-3m1 (164)", "cell_ang": [[4.014, 0.0, 0.0], [2.007, 3.476, 0.0], [0.0, 0.0, 45.926]], "atoms_ang": ["Ge 0.000 0.000 -0.021", "Ge 0.000 0.000 2.437", "Ge 4.014 2.317 3.256", "Ge 4.014 2.317 5.714", "Ge 2.007 1.159 6.533", "Ge 2.007 1.159 8.991", "Ge 0.000 0.000 9.811", "Ge 0.000 0.000 12.268", "Ge 4.014 2.317 13.088", "Ge 4.014 2.317 15.545", "Ge 2.007 1.159 16.364", "Ge 2.007 1.159 18.819", "Ge 0.000 0.000 19.645", "Ge 0.000 0.000 22.116", "Ge 2.007 1.159 22.948", "Ge 2.007 1.159 25.419", "Ge 0.000 0.000 26.246", "Ge 0.000 0.000 28.700", "Ge 4.014 2.317 29.520", "Ge 4.014 2.317 31.977", "Ge 2.007 1.159 32.797", "Ge 2.007 1.159 35.254", "Ge 0.000 0.000 36.074", "Ge 0.000 0.000 38.531", "Ge 4.014 2.317 39.351", "Ge 4.014 2.317 41.808", "Ge 2.007 1.159 42.628", "Ge 2.007 1.159 45.086"]}, "run_times": ["r²SCAN relaxation of the perfect crystal, in the DFT code (2 atoms): 8 s on 8 vCPUs (AMD EPYC).", "r²SCAN relaxation of a fault, with single points of it and of the perfect crystal, in the DFT code (28 atoms): 151 s on 16 vCPUs (AMD EPYC).", "HSE06 single points on r²SCAN's structures, in the DFT code (28 atoms): 33 s on one H200.", "PBEsol search for the perfect crystal's volume, in the DFT code (2 atoms): 3 s on 8 vCPUs (AMD EPYC).", "PBEsol single points on r²SCAN's structures, in the DFT code (28 atoms): 84 s on 16 vCPUs (AMD EPYC).", "LDA search for the perfect crystal's volume, in the DFT code (2 atoms): 4 s on 8 vCPUs (AMD EPYC).", "LDA single points on r²SCAN's structures, in the DFT code (28 atoms): 71 s on 16 vCPUs (AMD EPYC)."]}